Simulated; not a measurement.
{"material": "amorphous Si₀.₆Al₀.₄O₀.₇₂N₀.₇₂ on GaN", "family": "amorphous insulators on GaN and silicon carbide", "design": {"channel": "GaN", "host": "Si", "guest": "Al", "share": 0.4, "nitrogen": 0.5}, "what": "one periodic stack of amorphous Si₀.₆Al₀.₄O₀.₇₂N₀.₇₂ and GaN(0001), with two interfaces", "formula": "Al22Ga120H18N164O44Si34", "method": "Quenched from the melt with the learned potential PET-MAD, and partly relaxed in r²SCAN with the channel's inner planes held. The barriers use this stack's line-up, HSE06 edges for the channel, and dielectric-dependent PBE0 edges for the vibrating glass. The channel is two mirrored halves, whose backs are capped with hydrogen and face each other across a gap.", "check_against_measurements": {"summary": "Barriers for holes were compared with 18 photoemission values from three groups, mostly of simple oxides on GaN. A change of insulator within one group's values was 0.63 eV off, against 1.03 eV for predicting no change, but among the metal oxides alone it was hardly better than predicting no change. Barriers for electrons failed the same check (1.6 eV off, no better than no change), and oxynitrides, the interface's own dipole and the other properties are unchecked.", "properties": {"barrier for holes": {"bar": "missed, with an error in a change of 0.63 eV, where 0.5 was allowed and predicting no change gives 1.03", "least_change_taken_as_resolved": "0.65 eV"}}, "failed": {"barrier for electrons": "an error in a change of 1.63 eV, against a bar of 0.50 and 1.60 for predicting no change"}}, "known_limit": "Against 12 measured cases on GaN and SiC, ten of this method's conduction edges were within about 0.8 eV, as often high as low. MgO's was about 3 eV too low, and that of an oxide of Al and Ti 1.5 eV too high. So a change in the barrier for electrons between insulators was no better than predicting none.", "caveats": ["By our own rule, a cell is partly crystallised if its cations' strongest Bragg peak is over half a perfect crystal's. Glassy ones have 0.15 to 0.4 of it, and some lie between.", "The hybrid's gaps of these glasses can miss those of real films by about 2 eV either way. Silica's is 9.9 eV against a measured 8.9 (Afanas'ev and Stesmans, 2000), and MgO's barriers on GaN are 2.3 eV for holes and 0.1 for electrons, against a measured 1.2 and 2.8 (Supardan and colleagues, 2019)."], "against_photoemission": "This very pair wasn't compared. In the check's SiO₂ on GaN, the barrier for holes is within 0.1 eV of the median of 2 series of measurements (whose values span 1.2 eV). In the check's Si₃N₄ on GaN, the barrier for holes is 0.53 eV above one group's measured value. Nitrogen moves the valence edge, and this design may miss by another amount.", "quench_ps": 13.8, "partly_crystallised": false, "strongest_bragg_peak_of_the_cations": 0.185, "barriers_ev": {"electrons": 2.765, "holes": -0.082}, "r2scan_gap_at_one_k_point_ev": 0.421, "largest_force_left_ev_angstrom": 0.08, "structure_from_learned_potential": {"lattice_angstrom": [[9.567, 5.524, 0.0], [-9.567, 5.524, 0.0], [0.0, 0.0, 47.229]], "sites_fractional": [["Ga", 0.0009, 0.5091, 0.594], ["Ga", 0.1686, 0.8345, 0.587], ["Ga", 0.0006, 0.0048, 0.5937], ["Ga", 0.1665, 0.3394, 0.5979], ["Ga", 0.3427, 0.6728, 0.5995], ["Ga", 0.3295, 0.1704, 0.5931], ["Ga", 0.5035, 0.4989, 0.5964], ["Ga", 0.6684, 0.8372, 0.5948], ["Ga", 0.5034, 0.0045, 0.5927], ["Ga", 0.6656, 0.3369, 0.5902], ["Ga", 0.832, 0.6754, 0.5925], ["Ga", 0.8319, 0.1709, 0.5919], ["N", 0.1753, 0.6702, 0.5808], ["N", 0.3354, 0.0041, 0.5806], ["N", 0.1636, 0.1742, 0.5803], ["N", 0.3348, 0.5017, 0.584], ["N", 0.5025, 0.8369, 0.5811], ["N", 0.4963, 0.3332, 0.5794], ["N", 0.6603, 0.6682, 0.5802], ["N", 0.8327, 0.0027, 0.5802], ["N", 0.6666, 0.1701, 0.5785], ["N", 0.8337, 0.508, 0.5802], ["N", 0.0044, 0.8394, 0.5793], ["N", 0.0029, 0.3409, 0.5816], ["Ga", 0.1688, 0.6654, 0.5389], ["Ga", 0.3353, 0.0023, 0.5382], ["Ga", 0.1658, 0.1684, 0.5393], ["Ga", 0.3335, 0.5, 0.541], ["Ga", 0.5, 0.8325, 0.5397], ["Ga", 0.499, 0.334, 0.5386], ["Ga", 0.6644, 0.6664, 0.5392], ["Ga", 0.8325, 0.9995, 0.5389], ["Ga", 0.6667, 0.1667, 0.5379], ["Ga", 0.834, 0.5015, 0.5387], ["Ga", 0.9994, 0.8343, 0.5379], ["Ga", 0.0018, 0.3344, 0.5396], ["N", 0.0, 0.5, 0.5255], ["N", 0.1667, 0.8333, 0.5255], ["N", 0.0, 0.0, 0.5255], ["N", 0.1667, 0.3333, 0.5255], ["N", 0.3333, 0.6667, 0.5255], ["N", 0.3333, 0.1667, 0.5255], ["N", 0.5, 0.5, 0.5255], ["N", 0.6667, 0.8333, 0.5255], ["N", 0.5, 0.0, 0.5255], ["N", 0.6667, 0.3333, 0.5255], ["N", 0.8333, 0.6667, 0.5255], ["N", 0.8333, 0.1667, 0.5255], ["Ga", 0.0, 0.5, 0.4841], ["Ga", 0.1667, 0.8333, 0.4841], ["Ga", 0.0, 0.0, 0.4841], ["Ga", 0.1667, 0.3333, 0.4841], ["Ga", 0.3333, 0.6667, 0.4841], ["Ga", 0.3333, 0.1667, 0.4841], ["Ga", 0.5, 0.5, 0.4841], ["Ga", 0.6667, 0.8333, 0.4841], ["Ga", 0.5, 0.0, 0.4841], ["Ga", 0.6667, 0.3333, 0.4841], ["Ga", 0.8333, 0.6667, 0.4841], ["Ga", 0.8333, 0.1667, 0.4841], ["N", 0.1667, 0.6667, 0.4705], ["N", 0.3333, 1.0, 0.4705], ["N", 0.1667, 0.1667, 0.4705], ["N", 0.3333, 0.5, 0.4705], ["N", 0.5, 0.8333, 0.4705], ["N", 0.5, 0.3333, 0.4705], ["N", 0.6667, 0.6667, 0.4705], ["N", 0.8333, 1.0, 0.4705], ["N", 0.6667, 0.1667, 0.4705], ["N", 0.8333, 0.5, 0.4705], ["N", 0.0, 0.8333, 0.4705], ["N", 1.0, 0.3333, 0.4705], ["Ga", 0.1667, 0.6667, 0.4291], ["Ga", 0.3333, 1.0, 0.4291], ["Ga", 0.1667, 0.1667, 0.4291], ["Ga", 0.3333, 0.5, 0.4291], ["Ga", 0.5, 0.8333, 0.4291], ["Ga", 0.5, 0.3333, 0.4291], ["Ga", 0.6667, 0.6667, 0.4291], ["Ga", 0.8333, 1.0, 0.4291], ["Ga", 0.6667, 0.1667, 0.4291], ["Ga", 0.8333, 0.5, 0.4291], ["Ga", 0.0, 0.8333, 0.4291], ["Ga", 1.0, 0.3333, 0.4291], ["N", 0.0, 0.5, 0.4156], ["N", 0.1667, 0.8333, 0.4156], ["N", 0.0, 0.0, 0.4156], ["N", 0.1667, 0.3333, 0.4156], ["N", 0.3333, 0.6667, 0.4156], ["N", 0.3333, 0.1667, 0.4156], ["N", 0.5, 0.5, 0.4156], ["N", 0.6667, 0.8333, 0.4156], ["N", 0.5, 0.0, 0.4156], ["N", 0.6667, 0.3333, 0.4156], ["N", 0.8333, 0.6667, 0.4156], ["N", 0.8333, 0.1667, 0.4156], ["Ga", 0.0, 0.5, 0.3741], ["Ga", 0.1667, 0.8333, 0.3741], ["Ga", 0.0, 0.0, 0.3741], ["Ga", 0.1667, 0.3333, 0.3741], ["Ga", 0.3333, 0.6667, 0.3741], ["Ga", 0.3333, 0.1667, 0.3741], ["Ga", 0.5, 0.5, 0.3741], ["Ga", 0.6667, 0.8333, 0.3741], ["Ga", 0.5, 0.0, 0.3741], ["Ga", 0.6667, 0.3333, 0.3741], ["Ga", 0.8333, 0.6667, 0.3741], ["Ga", 0.8333, 0.1667, 0.3741], ["N", 0.1667, 0.6667, 0.3606], ["N", 0.3333, 1.0, 0.3606], ["N", 0.1667, 0.1667, 0.3606], ["N", 0.3333, 0.5, 0.3606], ["N", 0.5, 0.8333, 0.3606], ["N", 0.5, 0.3333, 0.3606], ["N", 0.6667, 0.6667, 0.3606], ["N", 0.8333, 1.0, 0.3606], ["N", 0.6667, 0.1667, 0.3606], ["N", 0.8333, 0.5, 0.3606], ["N", 0.0, 0.8333, 0.3606], ["N", 1.0, 0.3333, 0.3606], ["H", 0.3333, 1.0, 0.339], ["H", 0.1667, 0.1667, 0.339], ["H", 0.3333, 0.5, 0.339], ["H", 0.5, 0.8333, 0.339], ["H", 0.6667, 0.6667, 0.339], ["H", 0.6667, 0.1667, 0.339], ["H", 0.8333, 0.5, 0.339], ["H", 0.0, 0.8333, 0.339], ["H", 1.0, 0.3333, 0.339], ["Ga", 0.0109, 0.505, 0.0011], ["Ga", 0.1783, 0.833, 0.0002], ["Ga", 0.9988, 0.997, 0.0005], ["Ga", 0.1658, 0.3286, 0.0002], ["Ga", 0.3504, 0.6683, 0.9979], ["Ga", 0.3306, 0.1655, 0.0006], ["Ga", 0.4992, 0.4892, 0.9976], ["Ga", 0.6465, 0.8216, 0.9981], ["Ga", 0.5, 0.007, 0.0014], ["Ga", 0.678, 0.3325, 0.0011], ["Ga", 0.837, 0.6642, 0.0065], ["Ga", 0.8359, 0.1643, 0.0009], ["N", 0.1816, 0.6681, 0.0137], ["N", 0.3339, 0.0039, 0.0146], ["N", 0.164, 0.1608, 0.0149], ["N", 0.3384, 0.4967, 0.0124], ["N", 0.4998, 0.84, 0.015], ["N", 0.5045, 0.3297, 0.013], ["N", 0.665, 0.6622, 0.0106], ["N", 0.8248, 0.9888, 0.0115], ["N", 0.6716, 0.1651, 0.0145], ["N", 0.8401, 0.5013, 0.0157], ["N", 0.004, 0.8316, 0.0134], ["N", 0.0017, 0.332, 0.0143], ["Ga", 0.1695, 0.6671, 0.0548], ["Ga", 0.3335, 0.0008, 0.0555], ["Ga", 0.1669, 0.1664, 0.0555], ["Ga", 0.3336, 0.4999, 0.0543], ["Ga", 0.4993, 0.834, 0.0555], ["Ga", 0.5004, 0.3329, 0.0547], ["Ga", 0.6646, 0.6661, 0.0551], ["Ga", 0.8317, 0.9984, 0.0543], ["Ga", 0.6671, 0.166, 0.0555], ["Ga", 0.8343, 0.4987, 0.0565], ["Ga", 0.0025, 0.8349, 0.0556], ["Ga", 0.0006, 0.3333, 0.0552], ["N", 0.0, 0.5, 0.0685], ["N", 0.1667, 0.8333, 0.0685], ["N", 0.0, 0.0, 0.0685], ["N", 0.1667, 0.3333, 0.0685], ["N", 0.3333, 0.6667, 0.0685], ["N", 0.3333, 0.1667, 0.0685], ["N", 0.5, 0.5, 0.0685], ["N", 0.6667, 0.8333, 0.0685], ["N", 0.5, 0.0, 0.0685], ["N", 0.6667, 0.3333, 0.0685], ["N", 0.8333, 0.6667, 0.0685], ["N", 0.8333, 0.1667, 0.0685], ["Ga", 0.0, 0.5, 0.11], ["Ga", 0.1667, 0.8333, 0.11], ["Ga", 0.0, 0.0, 0.11], ["Ga", 0.1667, 0.3333, 0.11], ["Ga", 0.3333, 0.6667, 0.11], ["Ga", 0.3333, 0.1667, 0.11], ["Ga", 0.5, 0.5, 0.11], ["Ga", 0.6667, 0.8333, 0.11], ["Ga", 0.5, 0.0, 0.11], ["Ga", 0.6667, 0.3333, 0.11], ["Ga", 0.8333, 0.6667, 0.11], ["Ga", 0.8333, 0.1667, 0.11], ["N", 0.1667, 0.6667, 0.1235], ["N", 0.3333, 1.0, 0.1235], ["N", 0.1667, 0.1667, 0.1235], ["N", 0.3333, 0.5, 0.1235], ["N", 0.5, 0.8333, 0.1235], ["N", 0.5, 0.3333, 0.1235], ["N", 0.6667, 0.6667, 0.1235], ["N", 0.8333, 1.0, 0.1235], ["N", 0.6667, 0.1667, 0.1235], ["N", 0.8333, 0.5, 0.1235], ["N", 0.0, 0.8333, 0.1235], ["N", 1.0, 0.3333, 0.1235], ["Ga", 0.1667, 0.6667, 0.165], ["Ga", 0.3333, 1.0, 0.165], ["Ga", 0.1667, 0.1667, 0.165], ["Ga", 0.3333, 0.5, 0.165], ["Ga", 0.5, 0.8333, 0.165], ["Ga", 0.5, 0.3333, 0.165], ["Ga", 0.6667, 0.6667, 0.165], ["Ga", 0.8333, 1.0, 0.165], ["Ga", 0.6667, 0.1667, 0.165], ["Ga", 0.8333, 0.5, 0.165], ["Ga", 0.0, 0.8333, 0.165], ["Ga", 1.0, 0.3333, 0.165], ["N", 0.0, 0.5, 0.1785], ["N", 0.1667, 0.8333, 0.1785], ["N", 0.0, 0.0, 0.1785], ["N", 0.1667, 0.3333, 0.1785], ["N", 0.3333, 0.6667, 0.1785], ["N", 0.3333, 0.1667, 0.1785], ["N", 0.5, 0.5, 0.1785], ["N", 0.6667, 0.8333, 0.1785], ["N", 0.5, 0.0, 0.1785], ["N", 0.6667, 0.3333, 0.1785], ["N", 0.8333, 0.6667, 0.1785], ["N", 0.8333, 0.1667, 0.1785], ["Ga", 0.0, 0.5, 0.22], ["Ga", 0.1667, 0.8333, 0.22], ["Ga", 0.0, 0.0, 0.22], ["Ga", 0.1667, 0.3333, 0.22], ["Ga", 0.3333, 0.6667, 0.22], ["Ga", 0.3333, 0.1667, 0.22], ["Ga", 0.5, 0.5, 0.22], ["Ga", 0.6667, 0.8333, 0.22], ["Ga", 0.5, 0.0, 0.22], ["Ga", 0.6667, 0.3333, 0.22], ["Ga", 0.8333, 0.6667, 0.22], ["Ga", 0.8333, 0.1667, 0.22], ["N", 0.1667, 0.6667, 0.2335], ["N", 0.3333, 1.0, 0.2335], ["N", 0.1667, 0.1667, 0.2335], ["N", 0.3333, 0.5, 0.2335], ["N", 0.5, 0.8333, 0.2335], ["N", 0.5, 0.3333, 0.2335], ["N", 0.6667, 0.6667, 0.2335], ["N", 0.8333, 1.0, 0.2335], ["N", 0.6667, 0.1667, 0.2335], ["N", 0.8333, 0.5, 0.2335], ["N", 0.0, 0.8333, 0.2335], ["N", 1.0, 0.3333, 0.2335], ["H", 0.3333, 1.0, 0.2551], ["H", 0.1667, 0.1667, 0.2551], ["H", 0.3333, 0.5, 0.2551], ["H", 0.5, 0.8333, 0.2551], ["H", 0.6667, 0.6667, 0.2551], ["H", 0.6667, 0.1667, 0.2551], ["H", 0.8333, 0.5, 0.2551], ["H", 0.0, 0.8333, 0.2551], ["H", 1.0, 0.3333, 0.2551], ["Al", 0.0032, 0.1712, 0.9426], ["O", 0.8252, 0.4327, 0.7704], ["O", 0.8464, 0.8262, 0.6781], ["Si", 0.4885, 0.5637, 0.7656], ["O", 0.0081, 0.0034, 0.7235], ["N", 0.3936, 0.494, 0.8459], ["O", 0.5083, 0.2346, 0.9225], ["Si", 0.7704, 0.0954, 0.7019], ["Al", 0.3265, 0.3792, 0.814], ["Si", 0.0855, 0.6718, 0.9447], ["N", 0.53, 0.7093, 0.7865], ["Si", 0.1433, 0.3889, 0.9001], ["N", 0.1083, 0.3153, 0.7076], ["Si", 0.3092, 0.316, 0.9451], ["N", 0.6542, 0.352, 0.7306], ["N", 0.0063, 0.9682, 0.8587], ["N", 0.9517, 0.0589, 0.9084], ["Al", 0.3228, 0.0804, 0.8026], ["Al", 0.7874, 0.3158, 0.8022], ["Al", 0.6177, 0.8272, 0.7364], ["Si", 0.4881, 0.5105, 0.7034], ["O", 0.3309, 0.1773, 0.9595], ["O", 0.2318, 0.1872, 0.866], ["N", 0.3952, 0.7105, 0.6372], ["Al", 0.1139, 0.0627, 0.8913], ["Si", 0.7409, 0.2822, 0.7479], ["N", 0.6685, 0.1734, 0.7759], ["O", 0.8408, 0.8024, 0.8076], ["O", 0.0436, 0.5234, 0.7266], ["O", 0.9947, 0.994, 0.9609], ["O", 0.2863, 0.1503, 0.6306], ["Si", 0.4183, 0.9184, 0.7134], ["Si", 0.5095, 0.2377, 0.838], ["Al", 0.8281, 0.6651, 0.6879], ["Si", 0.9498, 0.534, 0.6616], ["Si", 0.9238, 0.8553, 0.7423], ["N", 0.2336, 0.7283, 0.7786], ["N", 0.1413, 0.447, 0.8673], ["N", 0.1407, 0.3041, 0.6418], ["Si", 0.7104, 0.7557, 0.7854], ["N", 0.5159, 0.6187, 0.7315], ["O", 0.8273, 0.7367, 0.6275], ["N", 0.9374, 0.3843, 0.6753], ["Al", 0.0708, 0.9006, 0.944], ["Si", 0.844, 0.8664, 0.6457], ["N", 0.7823, 0.855, 0.7572], ["Al", 0.9578, 0.2576, 0.6538], ["Si", 0.5163, 0.0137, 0.7721], ["Al", 0.9924, 0.776, 0.8572], ["O", 0.0094, 0.3309, 0.9206], ["O", 0.4987, 0.917, 0.8003], ["O", 0.7229, 0.9416, 0.7105], ["N", 0.6814, 0.2656, 0.8346], ["Al", 0.1181, 0.6356, 0.8094], ["O", 0.4809, 0.0135, 0.9622], ["Al", 0.8837, 0.3499, 0.9475], ["Si", 0.0493, 0.1346, 0.7025], ["N", 0.2384, 0.8206, 0.7231], ["Al", 0.3872, 0.3797, 0.8747], ["N", 0.0221, 0.7234, 0.8216], ["N", 0.3667, 0.5127, 0.6808], ["O", 0.5247, 0.5804, 0.8956], ["N", 0.1684, 0.2971, 0.9618], ["N", 0.8391, 0.2379, 0.7258], ["N", 0.9937, 0.0123, 0.6341], ["Si", 0.2517, 0.7707, 0.8933], ["Si", 0.6243, 0.4259, 0.6531], ["Si", 0.5986, 0.3708, 0.944], ["O", 0.7195, 0.8524, 0.8735], ["N", 0.0145, 0.5184, 0.9621], ["O", 0.1732, 0.651, 0.9184], ["N", 0.1868, 0.1745, 0.6806], ["N", 0.1293, 0.2566, 0.8238], ["Si", 0.2218, 0.352, 0.6782], ["N", 0.1381, 0.0156, 0.8094], ["Al", 0.3672, 0.05, 0.9351], ["N", 0.8798, 0.1784, 0.853], ["O", 0.3558, 0.4308, 0.7783], ["Si", 0.6815, 0.6973, 0.884], ["Si", 0.5136, 0.9024, 0.8893], ["O", 0.1336, 0.7889, 0.8775], ["Al", 0.7472, 0.5237, 0.7498], ["O", 0.5366, 0.473, 0.6336], ["N", 0.3561, 0.0134, 0.7703], ["O", 0.0207, 0.559, 0.6309], ["Si", 0.1513, 0.1417, 0.6454], ["Si", 0.2182, 0.8517, 0.7587], ["Al", 0.6582, 0.1826, 0.6474], ["O", 0.6315, 0.5464, 0.6858], ["O", 0.5322, 0.0202, 0.6319], ["N", 0.6156, 0.9106, 0.9177], ["O", 0.8177, 0.1966, 0.6305], ["N", 0.4922, 0.4494, 0.954], ["O", 0.4197, 0.2762, 0.8125], ["O", 0.699, 0.8787, 0.6366], ["Si", 0.7291, 0.1849, 0.86], ["Si", 0.1251, 0.1074, 0.8365], ["O", 0.8404, 0.6859, 0.7278], ["Si", 0.5158, 0.2576, 0.7079], ["N", 0.2801, 0.6428, 0.823], ["O", 0.4026, 0.0719, 0.8345], ["O", 0.6535, 0.3198, 0.6291], ["N", 0.5157, 0.3273, 0.8672], ["Al", 0.5408, 0.8837, 0.6508], ["N", 0.7297, 0.7321, 0.9246], ["O", 0.1938, 0.0188, 0.9185], ["O", 0.6536, 0.5782, 0.7749], ["O", 0.7031, 0.4751, 0.9174], ["O", 0.4486, 0.087, 0.71], ["N", 0.1854, 0.8384, 0.9608], ["O", 0.7938, 0.5258, 0.6582], ["N", 0.3858, 0.9174, 0.9109], ["N", 0.9981, 0.6659, 0.6855], ["O", 0.9764, 0.4052, 0.8169], ["O", 0.5627, 0.2856, 0.6741], ["Al", 0.628, 0.3249, 0.8925], ["O", 0.8658, 0.1873, 0.9612], ["O", 0.1971, 0.612, 0.6837], ["O", 0.4284, 0.3435, 0.7126], ["Si", 0.3145, 0.5882, 0.8534], ["O", 0.6045, 0.0218, 0.8661], ["N", 0.4527, 0.8301, 0.6864], ["N", 0.7128, 0.3469, 0.9623], ["O", 0.9114, 0.1185, 0.6821], ["Al", 0.4813, 0.8761, 0.943], ["Si", 0.3515, 0.6639, 0.6715], ["Si", 0.9884, 0.3754, 0.7096], ["N", 0.9634, 0.714, 0.9331], ["N", 0.82, 0.6712, 0.8782], ["Al", 0.5395, 0.631, 0.9348], ["Al", 0.875, 0.0196, 0.8675], ["Si", 0.0313, 0.3203, 0.8389], ["Si", 0.3874, 0.7498, 0.7963], ["Si", 0.1225, 0.6684, 0.7062], ["O", 0.7465, 0.2682, 0.8903], ["N", 0.5158, 0.9221, 0.7426], ["O", 0.6709, 0.1038, 0.6783], ["N", 0.4826, 0.7239, 0.9634], ["Al", 0.778, 0.9141, 0.9175], ["N", 0.3742, 0.7345, 0.8773], ["Si", 0.0123, 0.8448, 0.8007], ["N", 0.2747, 0.3549, 0.9099], ["N", 0.0444, 0.8377, 0.7645], ["Si", 0.8214, 0.6489, 0.9141]]}, "structure_after_r2scan": {"lattice_angstrom": [[9.567, 5.524, 0.0], [-9.567, 5.524, 0.0], [0.0, 0.0, 47.229]], "sites_fractional": [["Ga", 0.0009, 0.5071, 0.5941], ["Ga", 0.168, 0.8327, 0.5879], ["Ga", 0.0002, 0.0032, 0.5937], ["Ga", 0.1659, 0.3376, 0.5984], ["Ga", 0.3446, 0.6728, 0.6001], ["Ga", 0.3291, 0.1691, 0.5933], ["Ga", 0.5038, 0.4975, 0.5966], ["Ga", 0.6678, 0.8358, 0.5955], ["Ga", 0.5031, 0.0033, 0.5932], ["Ga", 0.6651, 0.3354, 0.5905], ["Ga", 0.8313, 0.6735, 0.5924], ["Ga", 0.831, 0.1694, 0.5923], ["N", 0.1753, 0.669, 0.5809], ["N", 0.3348, 0.0027, 0.5807], ["N", 0.1632, 0.1729, 0.5802], ["N", 0.3348, 0.5005, 0.5841], ["N", 0.5031, 0.8366, 0.5811], ["N", 0.4959, 0.3317, 0.5793], ["N", 0.6598, 0.6672, 0.5801], ["N", 0.8322, 0.0015, 0.5803], ["N", 0.6663, 0.169, 0.5785], ["N", 0.8337, 0.5066, 0.5802], ["N", 0.0041, 0.8377, 0.5793], ["N", 0.0026, 0.3392, 0.5816], ["Ga", 0.1691, 0.6655, 0.5393], ["Ga", 0.3352, 0.002, 0.5387], ["Ga", 0.1657, 0.1685, 0.5395], ["Ga", 0.3334, 0.4998, 0.5414], ["Ga", 0.5003, 0.8326, 0.54], ["Ga", 0.4989, 0.3339, 0.5388], ["Ga", 0.6641, 0.6665, 0.5393], ["Ga", 0.8323, 0.9994, 0.5393], ["Ga", 0.6666, 0.1665, 0.5382], ["Ga", 0.8339, 0.5013, 0.5389], ["Ga", 0.9996, 0.8342, 0.5381], ["Ga", 0.0018, 0.3342, 0.5399], ["N", 0.0, 0.5, 0.5255], ["N", 0.1667, 0.8333, 0.5255], ["N", 0.0, 0.0, 0.5255], ["N", 0.1667, 0.3333, 0.5255], ["N", 0.3333, 0.6667, 0.5255], ["N", 0.3333, 0.1667, 0.5255], ["N", 0.5, 0.5, 0.5255], ["N", 0.6667, 0.8333, 0.5255], ["N", 0.5, 0.0, 0.5255], ["N", 0.6667, 0.3333, 0.5255], ["N", 0.8333, 0.6667, 0.5255], ["N", 0.8333, 0.1667, 0.5255], ["Ga", 0.0, 0.5, 0.4841], ["Ga", 0.1667, 0.8333, 0.4841], ["Ga", 0.0, 0.0, 0.4841], ["Ga", 0.1667, 0.3333, 0.4841], ["Ga", 0.3333, 0.6667, 0.4841], ["Ga", 0.3333, 0.1667, 0.4841], ["Ga", 0.5, 0.5, 0.4841], ["Ga", 0.6667, 0.8333, 0.4841], ["Ga", 0.5, 0.0, 0.4841], ["Ga", 0.6667, 0.3333, 0.4841], ["Ga", 0.8333, 0.6667, 0.4841], ["Ga", 0.8333, 0.1667, 0.4841], ["N", 0.1667, 0.6667, 0.4705], ["N", 0.3333, 1.0, 0.4705], ["N", 0.1667, 0.1667, 0.4705], ["N", 0.3333, 0.5, 0.4705], ["N", 0.5, 0.8333, 0.4705], ["N", 0.5, 0.3333, 0.4705], ["N", 0.6667, 0.6667, 0.4705], ["N", 0.8333, 1.0, 0.4705], ["N", 0.6667, 0.1667, 0.4705], ["N", 0.8333, 0.5, 0.4705], ["N", 0.0, 0.8333, 0.4705], ["N", 1.0, 0.3333, 0.4705], ["Ga", 0.1667, 0.6667, 0.4291], ["Ga", 0.3333, 1.0, 0.4291], ["Ga", 0.1667, 0.1667, 0.4291], ["Ga", 0.3333, 0.5, 0.4291], ["Ga", 0.5, 0.8333, 0.4291], ["Ga", 0.5, 0.3333, 0.4291], ["Ga", 0.6667, 0.6667, 0.4291], ["Ga", 0.8333, 1.0, 0.4291], ["Ga", 0.6667, 0.1667, 0.4291], ["Ga", 0.8333, 0.5, 0.4291], ["Ga", 0.0, 0.8333, 0.4291], ["Ga", 1.0, 0.3333, 0.4291], ["N", 0.0, 0.5, 0.4156], ["N", 0.1667, 0.8333, 0.4156], ["N", 0.0, 0.0, 0.4156], ["N", 0.1667, 0.3333, 0.4156], ["N", 0.3333, 0.6667, 0.4156], ["N", 0.3333, 0.1667, 0.4156], ["N", 0.5, 0.5, 0.4156], ["N", 0.6667, 0.8333, 0.4156], ["N", 0.5, 0.0, 0.4156], ["N", 0.6667, 0.3333, 0.4156], ["N", 0.8333, 0.6667, 0.4156], ["N", 0.8333, 0.1667, 0.4156], ["Ga", 0.0, 0.5, 0.3741], ["Ga", 0.1667, 0.8333, 0.3741], ["Ga", 0.0, 0.0, 0.3741], ["Ga", 0.1667, 0.3333, 0.3741], ["Ga", 0.3333, 0.6667, 0.3741], ["Ga", 0.3333, 0.1667, 0.3741], ["Ga", 0.5, 0.5, 0.3741], ["Ga", 0.6667, 0.8333, 0.3741], ["Ga", 0.5, 0.0, 0.3741], ["Ga", 0.6667, 0.3333, 0.3741], ["Ga", 0.8333, 0.6667, 0.3741], ["Ga", 0.8333, 0.1667, 0.3741], ["N", 0.1667, 0.6667, 0.3606], ["N", 0.3333, 1.0, 0.3606], ["N", 0.1667, 0.1667, 0.3606], ["N", 0.3333, 0.5, 0.3606], ["N", 0.5, 0.8333, 0.3606], ["N", 0.5, 0.3333, 0.3606], ["N", 0.6667, 0.6667, 0.3606], ["N", 0.8333, 1.0, 0.3606], ["N", 0.6667, 0.1667, 0.3606], ["N", 0.8333, 0.5, 0.3606], ["N", 0.0, 0.8333, 0.3606], ["N", 1.0, 0.3333, 0.3606], ["H", 0.3333, 1.0, 0.339], ["H", 0.1667, 0.1667, 0.339], ["H", 0.3333, 0.5, 0.339], ["H", 0.5, 0.8333, 0.339], ["H", 0.6667, 0.6667, 0.339], ["H", 0.6667, 0.1667, 0.339], ["H", 0.8333, 0.5, 0.339], ["H", 0.0, 0.8333, 0.339], ["H", 1.0, 0.3333, 0.339], ["Ga", 0.0074, 0.5029, 0.0005], ["Ga", 0.1748, 0.831, 0.9998], ["Ga", 0.9968, 0.996, 0.0004], ["Ga", 0.1616, 0.3264, 0.9997], ["Ga", 0.3479, 0.6668, 0.9972], ["Ga", 0.3277, 0.1636, 0.0002], ["Ga", 0.495, 0.4867, 0.9971], ["Ga", 0.6447, 0.8208, 0.9981], ["Ga", 0.497, 0.0058, 0.0007], ["Ga", 0.6747, 0.3316, 0.0007], ["Ga", 0.8349, 0.6636, 0.0057], ["Ga", 0.8327, 0.1629, 0.0007], ["N", 0.1789, 0.6661, 0.0133], ["N", 0.3312, 0.0023, 0.0144], ["N", 0.1621, 0.1599, 0.0149], ["N", 0.335, 0.4948, 0.0123], ["N", 0.4974, 0.8389, 0.0148], ["N", 0.5014, 0.3284, 0.013], ["N", 0.6618, 0.6604, 0.0106], ["N", 0.8229, 0.9881, 0.0117], ["N", 0.6685, 0.1638, 0.0143], ["N", 0.8375, 0.5006, 0.0154], ["N", 0.0016, 0.8307, 0.0136], ["N", 0.9987, 0.3305, 0.0142], ["Ga", 0.1693, 0.6667, 0.0544], ["Ga", 0.3332, 0.0008, 0.0552], ["Ga", 0.1667, 0.1663, 0.0553], ["Ga", 0.3331, 0.4996, 0.054], ["Ga", 0.4989, 0.8341, 0.0552], ["Ga", 0.4999, 0.3326, 0.0545], ["Ga", 0.6642, 0.6658, 0.0548], ["Ga", 0.8314, 0.9984, 0.0542], ["Ga", 0.6668, 0.1658, 0.0552], ["Ga", 0.8341, 0.4988, 0.0561], ["Ga", 0.0021, 0.8347, 0.0554], ["Ga", 0.0004, 0.3332, 0.055], ["N", 0.0, 0.5, 0.0685], ["N", 0.1667, 0.8333, 0.0685], ["N", 0.0, 0.0, 0.0685], ["N", 0.1667, 0.3333, 0.0685], ["N", 0.3333, 0.6667, 0.0685], ["N", 0.3333, 0.1667, 0.0685], ["N", 0.5, 0.5, 0.0685], ["N", 0.6667, 0.8333, 0.0685], ["N", 0.5, 0.0, 0.0685], ["N", 0.6667, 0.3333, 0.0685], ["N", 0.8333, 0.6667, 0.0685], ["N", 0.8333, 0.1667, 0.0685], ["Ga", 0.0, 0.5, 0.11], ["Ga", 0.1667, 0.8333, 0.11], ["Ga", 0.0, 0.0, 0.11], ["Ga", 0.1667, 0.3333, 0.11], ["Ga", 0.3333, 0.6667, 0.11], ["Ga", 0.3333, 0.1667, 0.11], ["Ga", 0.5, 0.5, 0.11], ["Ga", 0.6667, 0.8333, 0.11], ["Ga", 0.5, 0.0, 0.11], ["Ga", 0.6667, 0.3333, 0.11], ["Ga", 0.8333, 0.6667, 0.11], ["Ga", 0.8333, 0.1667, 0.11], ["N", 0.1667, 0.6667, 0.1235], ["N", 0.3333, 1.0, 0.1235], ["N", 0.1667, 0.1667, 0.1235], ["N", 0.3333, 0.5, 0.1235], ["N", 0.5, 0.8333, 0.1235], ["N", 0.5, 0.3333, 0.1235], ["N", 0.6667, 0.6667, 0.1235], ["N", 0.8333, 1.0, 0.1235], ["N", 0.6667, 0.1667, 0.1235], ["N", 0.8333, 0.5, 0.1235], ["N", 0.0, 0.8333, 0.1235], ["N", 1.0, 0.3333, 0.1235], ["Ga", 0.1667, 0.6667, 0.165], ["Ga", 0.3333, 1.0, 0.165], ["Ga", 0.1667, 0.1667, 0.165], ["Ga", 0.3333, 0.5, 0.165], ["Ga", 0.5, 0.8333, 0.165], ["Ga", 0.5, 0.3333, 0.165], ["Ga", 0.6667, 0.6667, 0.165], ["Ga", 0.8333, 1.0, 0.165], ["Ga", 0.6667, 0.1667, 0.165], ["Ga", 0.8333, 0.5, 0.165], ["Ga", 0.0, 0.8333, 0.165], ["Ga", 1.0, 0.3333, 0.165], ["N", 0.0, 0.5, 0.1785], ["N", 0.1667, 0.8333, 0.1785], ["N", 0.0, 0.0, 0.1785], ["N", 0.1667, 0.3333, 0.1785], ["N", 0.3333, 0.6667, 0.1785], ["N", 0.3333, 0.1667, 0.1785], ["N", 0.5, 0.5, 0.1785], ["N", 0.6667, 0.8333, 0.1785], ["N", 0.5, 0.0, 0.1785], ["N", 0.6667, 0.3333, 0.1785], ["N", 0.8333, 0.6667, 0.1785], ["N", 0.8333, 0.1667, 0.1785], ["Ga", 0.0, 0.5, 0.22], ["Ga", 0.1667, 0.8333, 0.22], ["Ga", 0.0, 0.0, 0.22], ["Ga", 0.1667, 0.3333, 0.22], ["Ga", 0.3333, 0.6667, 0.22], ["Ga", 0.3333, 0.1667, 0.22], ["Ga", 0.5, 0.5, 0.22], ["Ga", 0.6667, 0.8333, 0.22], ["Ga", 0.5, 0.0, 0.22], ["Ga", 0.6667, 0.3333, 0.22], ["Ga", 0.8333, 0.6667, 0.22], ["Ga", 0.8333, 0.1667, 0.22], ["N", 0.1667, 0.6667, 0.2335], ["N", 0.3333, 1.0, 0.2335], ["N", 0.1667, 0.1667, 0.2335], ["N", 0.3333, 0.5, 0.2335], ["N", 0.5, 0.8333, 0.2335], ["N", 0.5, 0.3333, 0.2335], ["N", 0.6667, 0.6667, 0.2335], ["N", 0.8333, 1.0, 0.2335], ["N", 0.6667, 0.1667, 0.2335], ["N", 0.8333, 0.5, 0.2335], ["N", 0.0, 0.8333, 0.2335], ["N", 1.0, 0.3333, 0.2335], ["H", 0.3333, 1.0, 0.2551], ["H", 0.1667, 0.1667, 0.2551], ["H", 0.3333, 0.5, 0.2551], ["H", 0.5, 0.8333, 0.2551], ["H", 0.6667, 0.6667, 0.2551], ["H", 0.6667, 0.1667, 0.2551], ["H", 0.8333, 0.5, 0.2551], ["H", 0.0, 0.8333, 0.2551], ["H", 1.0, 0.3333, 0.2551], ["Al", 0.9954, 0.1634, 0.9422], ["O", 0.8219, 0.424, 0.7702], ["O", 0.8438, 0.8195, 0.6778], ["Si", 0.4858, 0.5557, 0.7654], ["O", 0.0041, 0.9957, 0.7234], ["N", 0.3876, 0.4867, 0.8459], ["O", 0.5009, 0.231, 0.9224], ["Si", 0.7656, 0.083, 0.7019], ["Al", 0.3212, 0.3728, 0.8136], ["Si", 0.0783, 0.6661, 0.9445], ["N", 0.5264, 0.7017, 0.786], ["Si", 0.1355, 0.3803, 0.8999], ["N", 0.1029, 0.3096, 0.7075], ["Si", 0.3023, 0.3105, 0.945], ["N", 0.6516, 0.3456, 0.7306], ["N", 0.9978, 0.9613, 0.8581], ["N", 0.9441, 0.0521, 0.908], ["Al", 0.3184, 0.0738, 0.8025], ["Al", 0.7833, 0.3097, 0.8022], ["Al", 0.6142, 0.8185, 0.7371], ["Si", 0.4859, 0.5031, 0.703], ["O", 0.3244, 0.1729, 0.9595], ["O", 0.2241, 0.1785, 0.8657], ["N", 0.3974, 0.7135, 0.6376], ["Al", 0.1046, 0.0532, 0.8907], ["Si", 0.7349, 0.2726, 0.7482], ["N", 0.6639, 0.1648, 0.7764], ["O", 0.8367, 0.7964, 0.8079], ["O", 0.0372, 0.5162, 0.7263], ["O", 0.99, 0.9901, 0.961], ["O", 0.2853, 0.1501, 0.6306], ["Si", 0.4149, 0.9105, 0.7144], ["Si", 0.505, 0.2326, 0.8378], ["Al", 0.8289, 0.6606, 0.6878], ["Si", 0.9492, 0.5293, 0.6616], ["Si", 0.9202, 0.8477, 0.7426], ["N", 0.2269, 0.7179, 0.7785], ["N", 0.1349, 0.4396, 0.8673], ["N", 0.1367, 0.2989, 0.6415], ["Si", 0.7068, 0.7477, 0.7857], ["N", 0.5146, 0.6099, 0.7313], ["O", 0.8225, 0.7344, 0.6269], ["N", 0.9308, 0.3771, 0.6754], ["Al", 0.0638, 0.8956, 0.9438], ["Si", 0.8419, 0.8632, 0.6459], ["N", 0.7792, 0.8469, 0.7574], ["Al", 0.9537, 0.251, 0.6544], ["Si", 0.5111, 0.0042, 0.7728], ["Al", 0.9828, 0.7674, 0.8569], ["O", 0.0012, 0.323, 0.9202], ["O", 0.4912, 0.9058, 0.8008], ["O", 0.7177, 0.9292, 0.7104], ["N", 0.6778, 0.2631, 0.8345], ["Al", 0.1108, 0.6257, 0.8094], ["O", 0.4731, 0.0094, 0.9618], ["Al", 0.877, 0.3434, 0.9465], ["Si", 0.0472, 0.1289, 0.7029], ["N", 0.2351, 0.814, 0.7233], ["Al", 0.3759, 0.3672, 0.874], ["N", 0.0162, 0.7155, 0.8217], ["N", 0.3653, 0.5071, 0.6803], ["O", 0.5148, 0.5779, 0.8959], ["N", 0.1611, 0.2921, 0.9614], ["N", 0.8308, 0.2273, 0.7252], ["N", 0.9933, 0.0072, 0.6339], ["Si", 0.244, 0.7667, 0.893], ["Si", 0.6251, 0.4243, 0.6535], ["Si", 0.5923, 0.3665, 0.9439], ["O", 0.7146, 0.8481, 0.8742], ["N", 0.0094, 0.5115, 0.9615], ["O", 0.1653, 0.6472, 0.9181], ["N", 0.1837, 0.1703, 0.6807], ["N", 0.1232, 0.2503, 0.8234], ["Si", 0.2185, 0.3478, 0.6787], ["N", 0.1336, 0.0099, 0.8091], ["Al", 0.3608, 0.0473, 0.9343], ["N", 0.8742, 0.1742, 0.8527], ["O", 0.352, 0.423, 0.7778], ["Si", 0.6728, 0.6906, 0.8843], ["Si", 0.5052, 0.8985, 0.8888], ["O", 0.1242, 0.7844, 0.8778], ["Al", 0.7456, 0.5171, 0.7499], ["O", 0.5363, 0.4687, 0.6334], ["N", 0.352, 0.0051, 0.7704], ["O", 0.0212, 0.5551, 0.6309], ["Si", 0.1491, 0.1382, 0.6456], ["Si", 0.2133, 0.8432, 0.7591], ["Al", 0.6563, 0.1827, 0.6485], ["O", 0.6295, 0.5377, 0.685], ["O", 0.5303, 0.0212, 0.6319], ["N", 0.6068, 0.9067, 0.9172], ["O", 0.8166, 0.1956, 0.6305], ["N", 0.4855, 0.4452, 0.954], ["O", 0.4139, 0.2696, 0.8124], ["O", 0.6991, 0.8792, 0.6366], ["Si", 0.7242, 0.1818, 0.8599], ["Si", 0.1182, 0.1002, 0.836], ["O", 0.8376, 0.6784, 0.7277], ["Si", 0.5155, 0.2505, 0.7079], ["N", 0.2727, 0.6324, 0.8228], ["O", 0.4004, 0.0664, 0.8342], ["O", 0.653, 0.318, 0.6289], ["N", 0.5099, 0.3224, 0.8669], ["Al", 0.5434, 0.8901, 0.6527], ["N", 0.7222, 0.7277, 0.9242], ["O", 0.1863, 0.0143, 0.9184], ["O", 0.6506, 0.5702, 0.7749], ["O", 0.696, 0.4704, 0.9174], ["O", 0.4495, 0.0805, 0.7098], ["N", 0.1787, 0.8328, 0.9605], ["O", 0.7953, 0.5251, 0.6575], ["N", 0.3781, 0.9144, 0.9104], ["N", 0.9988, 0.6626, 0.6851], ["O", 0.9728, 0.401, 0.8167], ["O", 0.5698, 0.2792, 0.674], ["Al", 0.6218, 0.3204, 0.8923], ["O", 0.8592, 0.1818, 0.9612], ["O", 0.1947, 0.6049, 0.6836], ["O", 0.4264, 0.3349, 0.711], ["Si", 0.3087, 0.5812, 0.8532], ["O", 0.5989, 0.0184, 0.8659], ["N", 0.4477, 0.8244, 0.6871], ["N", 0.7074, 0.3428, 0.9619], ["O", 0.9083, 0.1102, 0.6822], ["Al", 0.473, 0.8724, 0.9423], ["Si", 0.351, 0.6606, 0.6717], ["Si", 0.9814, 0.3676, 0.7097], ["N", 0.9542, 0.7077, 0.9338], ["N", 0.8111, 0.664, 0.8782], ["Al", 0.5314, 0.6271, 0.9345], ["Al", 0.869, 0.0152, 0.8668], ["Si", 0.0264, 0.315, 0.8385], ["Si", 0.3793, 0.7394, 0.7961], ["Si", 0.1207, 0.6621, 0.7063], ["O", 0.7408, 0.264, 0.8905], ["N", 0.5136, 0.9144, 0.7431], ["O", 0.6666, 0.0843, 0.6768], ["N", 0.4743, 0.7201, 0.9627], ["Al", 0.7674, 0.9088, 0.916], ["N", 0.3661, 0.731, 0.8768], ["Si", 0.0086, 0.8378, 0.8008], ["N", 0.2672, 0.3462, 0.9097], ["N", 0.0402, 0.8296, 0.7646], ["Si", 0.814, 0.6443, 0.9141]]}, "definitions": "The barrier for holes is the channel's valence edge less the insulator's, and that for electrons is the insulator's conduction edge less the channel's. By our own rule, the glass's valence edge passes over one filled level for every 20 anions, which in oxides usually puts it 0.2 to 0.7 eV under the highest, and with nitrogen can put it further. Its conduction edge passes over up to as many empty levels that are spread over fewer than ten atoms.", "run_times": ["r²SCAN and HSE06 on the channel's crystal (4 atoms): 11 s on 16 vCPUs (Intel Xeon).", "melt, quench and vibrations of the glass with PET-MAD, 6 runs (122 atoms): 2,355 to 3,455 s each on 4 vCPUs (AMD EPYC).", "r²SCAN relaxation of the glass in the DFT code, 6 runs (122 atoms): 114 to 512 s each on 16 vCPUs (AMD EPYC, Intel Xeon).", "levels of the glass in the DFT code, once with HSE06 and twice with dielectric-dependent PBE0, 6 runs (122 atoms): 150 to 488 s each on 16 vCPUs (AMD EPYC, Intel Xeon).", "melt and quench of the insulator on the channel with PET-MAD, 10 runs (312 atoms): 882 to 1,394 s each on 16 vCPUs (AMD EPYC, Intel Xeon).", "r²SCAN relaxation of the stack in the DFT code, 10 runs (402 atoms): 335 to 996 s each on 16 vCPUs (AMD EPYC, Intel Xeon)."]}